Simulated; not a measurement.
{"formula": "Au4In3Ga", "space_group": "P2/c", "property": "Bader charges", "method": {"name": "r²SCAN, with Bader's analysis of the density", "program": "our DFT code", "known_error": "In our tests on over 100 crystals, our DFT code's and VASP's mean charges of an element differed by 0.01 e in the median, and by about 0.3 e at most, in perchlorates, where our DFT code's match a calculation with all the electrons."}, "notes": ["Sites are numbered by element in the order of the structure's list, and are given only where an element's atoms differ by 0.05 e or more.", "A Bader charge is not an oxidation state: in a salt it's usually smaller, and in an alloy it also counts how the atoms share the space.", "Our own script averages the atoms' charges, and gives any maximum of the density on a bond between two like atoms of a non-metal or metalloid to those atoms.", "Electrons between the atoms, as in an electride, count as an atom's unless the density has a maximum there.", "The values leave out spin–orbit coupling."], "caution": "The crystal's structure or ground state is in some doubt; see the notes after the results.", "structure": {"cell": {"a": 6.717, "b": 8.451, "c": 6.443, "beta": 113.68}, "sites": [["Au", "4g", 0.2963, 0.1578, 0.0657], ["Au", "4g", 0.2235, 0.3594, 0.4352], ["In", "2e", 0, 0.0559, 0.25], ["In", "2e", 0, 0.6434, 0.25], ["In", "2f", 0.5, 0.8578, 0.25], ["Ga", "2f", 0.5, 0.4531, 0.25]], "relaxed_in": "r²SCAN", "starting_structure": "a calculated one from the Alexandria database"}, "values": {"mean_charges_e": {"Au": -0.73, "In": 0.75, "Ga": 0.65}, "charges_of_unlike_sites_e": {"In1": 0.72, "In2": 0.78, "In3": 0.76}, "mean_basin_volumes_Å3": {"Au": 24.0, "In": 18.8, "Ga": 14.9}}, "ground_state": {"method": "r²SCAN", "program": "our DFT code", "energy_above_hull_meV_per_atom": 49, "magnetic_order": "none"}, "notes_on_the_results": {"notes": ["The remaining notes are on the crystal's structure and ground state.", "The crystal's relaxation moved far from the starting structure."]}, "run_times": {"this_property": ["Our DFT code, r²SCAN single point with Bader charges (16 atoms, 280 k-points): 14 s on 16 vCPUs (AMD EPYC)."]}}